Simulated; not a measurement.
{"formula": "Sr2ScMoO6", "space_group": "P-1", "property": "magnetic ground state among collinear orders", "method": {"name": "r²SCAN+U (U = 2.7 eV on Mo)", "program": "dft", "known_error": "On oxides and halides with a U in our tests, it told rightly whether a magnet has a net moment or is an antiferromagnet in 158 of 184, missed measured ordered moments by 0.3 μB on average, and gave an order to 10 of 11 that really have none. Its competing phases and elements may have used any of our builds. Put on one zero, their energies agreed within 0.13 meV per atom in nine of ten, but about one magnetic run in fifty ended in another state."}, "notes": ["The moments are spins alone, and a site's is that within a sphere whose radius is about 0.4 of its atom's shortest bond. That holds only a third to three quarters of a 4d or 5d ion's spin.", "The gap in r²SCAN+U may be too narrow, but a U on Mo or W can also open a gap in a crystal that is really a metal.", "A U can give moments to a compound with one d electron that really has none, as it does the metal SrVO₃, and VO₂, whose ions really pair.", "With a U, an order of the d orbitals can distort a crystal far more than it really does."], "caution": "Some of these results are doubtful; see the notes after them.", "structure": {"cell": {"a": 5.636, "b": 5.644, "c": 5.658, "alpha": 119.3, "beta": 118.97, "gamma": 91.26}, "sites": [["Sr", "2i", 0.2431, 0.7513, 0.4932], ["Sc", "1a", 0, 0, 0], ["Mo", "1e", 0.5, 0.5, 0], ["O", "2i", 0.2139, 0.7048, 0.9982], ["O", "2i", 0.2278, 0.2248, 0.509], ["O", "2i", 0.3254, 0.2499, 0.0494]], "relaxed_in": "r²SCAN+U (U = 2.7 eV on Mo)", "starting_structure": "a calculated one from the Open Quantum Materials Database"}, "values": {"magnetic_order": "antiferromagnetic", "kind_of_order_is_decided_in_this_method": true, "net_moment_μB_per_formula_unit": 0.0, "site_moments_μB": {"Mo": [0.51, -0.51]}, "list_of_orders": [{"order": "the ground state's order (spins opposed in half of the Mo–Mo pairs at 5.65 Å, all at 5.71 Å and all at 5.73 Å)", "energy_meV_per_magnetic_atom": -17.1}, {"order": "spins opposed in half of the Mo–Mo pairs at 5.65 Å, all at 5.71 Å and none at 5.73 Å", "energy_meV_per_magnetic_atom": -10.3}, {"order": "spins opposed in half of the Mo–Mo pairs at 5.65 Å, none at 5.71 Å and all at 5.73 Å", "energy_meV_per_magnetic_atom": -6.3}, {"order": "parallel spins", "energy_meV_per_magnetic_atom": 0}, {"order": "spins opposed in all of the Mo–Mo pairs at 5.65 Å, none at 5.71 Å and none at 5.73 Å", "energy_meV_per_magnetic_atom": 2.1}]}, "ground_state": {"method": "r²SCAN+U", "program": "dft", "energy_above_hull_meV_per_atom": 0}, "notes_on_the_results": {"notes": ["By their coarse meshes of k-points, the list's energies can be several meV off.", "The crystal's relaxation began in space group Fm-3m with 10 atoms in the primitive cell, and didn't keep that symmetry.", "Spins are opposed in half of the Mo–Mo pairs at 5.65 Å and in all at 5.71 Å. The spins form alternating (1 −1 0) layers, 4.0 Å apart. In the usual cubic axes of the undistorted crystal, they are (100) layers.", "This is the lowest state found from seven collinear starts. The list's distances and energies, per Mo, are from rougher runs with fewer k-points, on the structure relaxed from parallel spins. With the two compared states relaxed and with the full k-points, this state lies 17.8 meV per Mo below parallel spins. The list leaves out the state without moments, which lies at +515.", "The electrons with a U may settle in several states, and this is the lowest that a search found in this cell. The orbitals with a U have less symmetry than the starting structure, and the atoms were free to follow. A run that starts from free atoms' orbitals, with high parallel spins, ends instead in a metal. That lies 14 meV per atom above the lowest state that a search of the orbitals finds, with both on a starting guess that a learned potential had relaxed and DFT hadn't."]}}